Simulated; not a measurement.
{"formula": "Mg2MnO4", "space_group": "Cmmm", "property": "magnetic ordering temperature, exchange couplings and magnons", "method": {"name": "r²SCAN+U (U = 1.7 eV on Mn) fit to collinear orders' energies, with a classical Monte Carlo", "program": "The DFT code and UppASD 6.0.2", "known_error": "On oxides and fluorides with a U it was mostly too low, and came within a quarter of the measured ordering temperature for 7 of 9 in our first test but only 1 of 11 in a second, where it gave 0.1 to 2 times the measured one, and it was far too high for a ferromagnetic iodide."}, "notes": ["The couplings are from the energies of collinear orders, with the relaxed crystal held. 18 runs were made, in cells of up to 28 atoms. The k-meshes have 30 to 72 points.", "The magnons are from linear spin-wave theory without anisotropy.", "The Curie–Weiss temperature is much rougher than an ordering temperature, and can have the wrong sign where couplings compete.", "A coupling's neighbours are the number of such pairs that an atom of its first site has, on average.", "With the same couplings, quantum spins S would have mean-field and Curie–Weiss temperatures (S + 1)/S times as large as these classical ones.", "With a U the couplings and magnons may still be too strong. Classical spins order too low, which can hide that in the temperature.", "The remaining notes are on the crystal's structure and ground state.", "In our tests on oxides, the gap in r²SCAN with a U missed measured ones by 0.5 eV on average, and was about as often too wide as too narrow.", "r²SCAN+U can choose the wrong magnetic order, or give one to a crystal that really has none."], "structure": {"cell": {"a": 5.943, "b": 8.339, "c": 2.906}, "sites": [["Mg", "4e", 0.25, 0.25, 0], ["Mn", "2c", 0.5, 0, 0.5], ["O", "4g", 0.289, 0, 0], ["O", "4j", 0, 0.2723, 0.5]], "relaxed_in": "r²SCAN+U (U = 1.7 eV on Mn)", "starting_structure": "a calculated one from the Alexandria database"}, "values": {"neel_temperature_K": 29, "mean_field_temperature_K": 91, "curie_weiss_temperature_K": 74, "model_keeps_the_order": true, "magnon_bandwidth_meV": 35, "fastest_magnon_speed_km_per_s": 1.5, "slowest_magnon_speed_km_per_s": 0.58, "mean_spins_with_what_they_induce_μB": {"Mn": 3.0}, "chief_couplings": [{"pair": "Mn–Mn", "distance_Å": 2.91, "neighbours": 2, "spins": "parallel", "J_meV": 12.5}, {"pair": "Mn–Mn", "distance_Å": 5.12, "neighbours": 4, "spins": "opposed", "J_meV": -0.08}, {"pair": "Mn–Mn", "distance_Å": 5.81, "neighbours": 2, "spins": "parallel", "J_meV": -1.8}, {"pair": "Mn–Mn", "distance_Å": 5.89, "neighbours": 8, "spins": "opposed", "J_meV": -0.22}, {"pair": "Mn–Mn", "distance_Å": 5.94, "neighbours": 2, "spins": "parallel", "J_meV": -0.1}, {"pair": "Mn–Mn", "distance_Å": 6.62, "neighbours": 4, "spins": "parallel", "J_meV": 0.03}]}, "ground_state": {"method": "r²SCAN+U", "program": "dft", "energy_above_hull_meV_per_atom": 9, "magnetic_order": "antiferromagnetic"}, "notes_on_the_results": {"notes": ["They are fitted to E = −Σ J e·e over pairs of unit vectors, so a positive J favours parallel spins. There are 6 couplings, out to 6.6 Å, which take in those of longer bonds. The fit misses the energies by 0.03 meV per spin, where those energies span 27 meV per spin.", "All of one atom's couplings add up to: Mn +23.4 meV. In such a sum each counts as positive where it favours this order. In the model, parallel spins lie 2.1 meV per spin above this order, with the structure held.", "In the model this order is stable against every small turn, so no spiral, canting or other order lies lower.", "The remaining notes are on the crystal's structure and ground state.", "The crystal lies 9 meV per atom above another structure of this formula, one built by analogy with a form of Mg₂TiO₄, in space group P4_122."]}, "run_times": {"this_property": ["r²SCAN+U single point, 16 runs (spin-polarised): from 11 s (14 atoms, 4×4×4 k-mesh) to 26 s (28 atoms, 32 k-points) on 4 vCPUs (AMD EPYC), summing to 4.6 min.", "r²SCAN+U single point, 2 runs (28 atoms, 32 k-points, spin-polarised): 6 to 9 s each on 16 vCPUs (AMD EPYC).", "UppASD, classical Heisenberg Monte Carlo temperature scan with the model's ground state and spin waves (2 spins and 22 couplings per cell, supercells of some thousands of spins): 20 s on 16 vCPUs (AMD EPYC).", "Together these used 28 vCPU-minutes."]}}